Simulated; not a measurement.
{"formula": "Nb3Ge", "space_group": "Pm-3n", "property": "surface energy and work function", "of": {"face": "(1 0 0)", "terminations": ["Nb, with Nb2Ge at 1.29 Å beneath it as cut", "Nb2Ge, with Nb at 1.29 Å beneath it as cut"]}, "method": {"name": "r²SCAN on a slab", "program": "dft", "known_error": "In our r²SCAN tests on four faces of Fe and Ni, work functions were 0.25 to 1.0 eV too low, and Fe's mean surface energy matched measurement; other magnets' are untested."}, "notes": ["The slab was started in the crystal's magnetic order, and no other was tried at the face.", "The surface stress is rough: in our test on one face of a metal, it went from 0.8 to 1.9 N/m with the mesh and the thickness.", "The cut breaks 34.0 Nb–Nb (2.57 to 3.15 Å) and 22.6 Nb–Ge (2.88 Å) bonds per nm², for the two new faces together.", "The slab's two sides differ, so its energy and stress are their means, and any pair of numbers is in the order of the terminations.", "The slab is bare and stoichiometric. A learned potential (PET-OMat) chose its cut and starting positions, from which r²SCAN relaxed it, with its middle held. A reconstruction may have been missed, and no other thickness was tried.", "The remaining notes are on the crystal's structure and ground state.", "A real form can lie above another if it is made at high pressure or temperature. DFT can also misrank two forms, as r²SCAN puts rutile above anatase, and hcp Co above bcc."], "caution": "The crystal's structure or ground state is in some doubt; see the notes after the results.", "structure": {"cell": {"a": 5.147}, "sites": [["Nb", "6c", 0.25, 0, 0.5], ["Ge", "2a", 0, 0, 0]], "relaxed_in": "r²SCAN", "starting_structure": "a calculated one from the Materials Project", "slab": {"atoms": 16, "thickness_A": 10.3, "surface_cell": {"a": 5.15, "b": 5.15, "gamma": 90.0}}}, "values": {"mean_surface_energy_J_per_m2": 2.18, "work_function_eV": [3.57, 4.02], "mean_tensile_surface_stress_averaged_over_directions_N_per_m": 2.8, "outer_atoms_move_out_from_slab_middle_A": [{"Nb": -0.13}, {"Nb": -0.13, "Ge": -0.07}]}, "ground_state": {"method": "r²SCAN", "program": "dft", "energy_above_hull_meV_per_atom": 50, "magnetic_order": "ferromagnetic", "kind_of_order_is_decided_in_this_method": false}, "notes_on_the_results": {"notes": ["Another cut of this face gives 2.19 J/m².", "The remaining notes are on the crystal's structure and ground state.", "Another structure of this formula, one from the Materials Project in space group P4_2/n, lies 42 meV per atom below the crystal.", "The magnetic order is undecided, since the lowest states are too close to rank with confidence. DFT often gives a metal weak moments that the real one lacks, so this one's may not be real."]}, "run_times": {"this_property": ["The learned potential PET-OMat, screening and relaxations of candidate slabs, 3 runs (at most 96 atoms): from 37 s (1 face) to 2.1 min (8 faces) on 16 vCPUs (AMD EPYC), summing to 3.4 min.", "r²SCAN relaxation in a fixed cell, 5 runs (spin-polarised, cell with vacuum): from 5.5 min (24 atoms, 35 k-points, 5 steps) to 26 min (48 atoms, 21 k-points, 5 steps) on 16 vCPUs, summing to 67 min.", "r²SCAN relaxation in a fixed cell (16 atoms, 49 k-points, spin-polarised, cell with vacuum, 6 steps): 44 s on one H100 GPU.", "r²SCAN single point, 11 runs: from 64 s (40 atoms, 56 k-points, cell with vacuum) to 21 min (48 atoms, 44 k-points, spin-polarised, cell with vacuum) on 16 vCPUs, summing to 55 min.", "r²SCAN single point, 5 runs (8 atoms): from 85 s (1,736 k-points) to 5.3 min (1,584 k-points, spin-polarised) on 4 vCPUs, summing to 17 min.", "Together these used 35 vCPU-hours and 44 s of an H100.", "These runs were for 5 cuts of its faces together."]}}